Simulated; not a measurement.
{"formula": "Na2ZrSe3", "space_group": "C2/m", "property": "band gap", "method": {"name": "HSE06, without phonons or spin–orbit coupling, but for the values that name the coupling", "program": "dft", "known_error": "In our tests on 150 semiconductors to which it gave 1 to 4 eV, HSE06 missed the measured gap by 0.3 eV on average, and was up to about 1 eV too narrow in ionic ones."}, "notes": ["The change that spin–orbit coupling makes to the gap is from HSE06 made self-consistent with it.", "In our tests on 16 gaps under 4 eV, HSE06 with the coupling was 0.2 eV narrower than measured on average, and it can be 1 eV narrower in an ionic crystal.", "Coordinates of k are in the reciprocal axes of the conventional cell."], "values": {"band_gap_eV": 2.12, "gap_type": "indirect", "valence_top_at": "Γ", "conduction_bottom_at": "zone-boundary point k = (0, 1, 0)", "least_direct_gap_eV": 2.29, "least_direct_gap_at": "zone-boundary point k = (0, 1, 0)", "band_gap_with_spin_orbit_eV": 1.99, "least_direct_gap_with_spin_orbit_eV": 2.26}, "structure": {"cell": {"a": 6.955, "b": 12.064, "c": 7.246, "beta": 108.9}, "sites": [["Na", "2a", 0, 0, 0], ["Na", "2d", 0, 0.5, 0.5], ["Na", "4g", 0, 0.3421, 0], ["Zr", "4h", 0, 0.1685, 0.5], ["Se", "4i", 0.2157, 0, 0.7239], ["Se", "8j", 0.2441, 0.18, 0.2748]], "relaxed_in": "r²SCAN", "starting_structure": "a measured one from the Crystallography Open Database"}, "ground_state": {"method": "r²SCAN", "program": "dft", "energy_above_hull_meV_per_atom": 0, "band_gap_eV": 1.69, "magnetic_order": "none"}, "run_times": {"this_property": ["HSE06 single point with band energies, 2 runs (12 atoms): 67 s (36 k-points, bands at 5 k-points) and 69 s (18 k-points, bands at 6 k-points) on 16 vCPUs (AMD EPYC).", "r²SCAN+SOC single point with band energies (12 atoms, 3×3×3 k-mesh, with a search for the band edges): 3.0 min on 16 vCPUs (AMD EPYC).", "HSE06+SOC single point with band energies (12 atoms, 18 k-points, bands at 1 k-point): 3.5 min on 32 vCPUs (AMD EPYC).", "Together these used 3.3 vCPU-hours."]}}